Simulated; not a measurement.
{"formula": "ScTi3Pd12", "space_group": "P4/mmm", "property": "orbital make-up of the electronic states", "method": {"name": "r²SCAN, with Löwdin's projections of the states", "program": "our DFT code", "known_error": "In our tests on 61 crystals, our DFT code and VASP agreed within 0.05 eV on a centre and 1 point on a share nine times in ten, but another choice of orbitals often changes a share by 10 to 60% of itself, and typically moves a centre by 0.1 eV, or by 0.3 for an early metal's d and 0.7 for a metal's p."}, "notes": ["Our DFT code projects the states on free atoms' orbitals, made orthogonal by Löwdin's method, and our own script averages over energy, so counts and shares are approximate.", "A shell's centre is the mean energy of the middle 80% of its filled states, over all its element's atoms, and its marks are the means around their 10% and 90% points. Its count includes its share of the bonds, so a formally empty shell has one too.", "Energies are from the Fermi level, and states are counted down to −12 eV, or −17 for Sc 3d and Ti 3d. A shell may have gaps between its marks, so its centre is a mean and needn't be a level. Weight in a distant band can pull a mark far out, and the centre too.", "Densities of states are of both spins, and are converged to about 5%, except beside narrow peaks and in dips. Those at the Fermi level are averaged over about 0.1 eV, so beside a steep edge they take in its tail.", "The d shell of Sc is wide enough to take in part of the neighbours' states, so its weight in the filled states and at the Fermi level can be too high."], "caution": "Some of these results are doubtful; see the notes after them.", "structure": {"cell": {"a": 3.912, "c": 15.647}, "sites": [["Sc", "1a", 0, 0, 0], ["Ti", "1b", 0, 0, 0.5], ["Ti", "2g", 0, 0, 0.2493], ["Pd", "1c", 0.5, 0.5, 0], ["Pd", "1d", 0.5, 0.5, 0.5], ["Pd", "2h", 0.5, 0.5, 0.2538], ["Pd", "4i", 0, 0.5, 0.1309], ["Pd", "4i", 0, 0.5, 0.3769]], "relaxed_in": "r²SCAN", "starting_structure": "a calculated one from the Alexandria database"}, "values": {"filled_shells": {"Sc 3d": {"electrons_per_atom": 1.7, "centre_eV": -2.79, "lower_mark_eV": -4.9, "upper_mark_eV": -0.6}, "Ti 3d": {"electrons_per_atom": 2.6, "centre_eV": -2.69, "lower_mark_eV": -5.1, "upper_mark_eV": -0.6}, "Pd 4d": {"electrons_per_atom": 9.3, "centre_eV": -3.26, "lower_mark_eV": -5.1, "upper_mark_eV": -1.3}}, "states_at_the_fermi_level_per_eV_per_atom": 0.11, "mean_states_per_eV_per_atom_in_ranges_from_the_fermi_level": {"−1.5 to 0 eV": 0.77, "−0.3 to 0 eV": 0.18, "0 to 0.3 eV": 0.088, "0 to 1.5 eV": 0.99}, "shares_at_the_fermi_level_percent": {"Ti 3d": 38, "Pd 4d": 16, "Sc 3d": 5, "the rest": 41}, "states_at_the_fermi_level_per_eV_per_atom_of_its_element": {"Sc 3d": 0.092, "Ti 3d": 0.22, "Pd 4d": 0.022}}, "ground_state": {"method": "r²SCAN", "program": "our DFT code", "energy_above_hull_meV_per_atom": 0, "magnetic_order": "none"}, "notes_on_the_results": {"notes": ["Within 1.5 eV of the Fermi level the density of states, per eV and atom and averaged over about 0.1 eV, is highest (2.03) at +0.80 eV. It stays above half of that from +0.68 to +1.43 eV. Within 1.5 eV of the Fermi level it is lowest (0.075) at +0.30 eV.", "The rest of the states lies in shells that aren't named, such as most elements' outer s, or in no orbital, as between the atoms. At the Fermi level it is so large that the named shells are a poor description. Most metals' empty p shells aren't projected on, so their neighbours' counts and shares take in part of that weight."]}, "run_times": {"this_property": ["Our DFT code, r²SCAN single point with density of states (16 atoms, 243 k-points, 1,445-point k-mesh for the density of states): 54 s on 16 vCPUs (Intel Xeon)."]}}